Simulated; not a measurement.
{"formula": "Tl3BiS3", "space_group": "P2_1/m", "property": "Bader charges", "method": {"name": "r²SCAN+rVV10, with Bader's analysis of the density", "program": "our DFT code", "known_error": "In our tests on over 100 crystals, our DFT code's and VASP's mean charges of an element differed by 0.01 e in the median, and by about 0.3 e at most, in perchlorates, where our DFT code's match a calculation with all the electrons."}, "notes": ["Sites are numbered by element in the order of the structure's list, and are given only where an element's atoms differ by 0.05 e or more.", "A Bader charge is not an oxidation state: in a salt it's usually smaller, and in an alloy it also counts how the atoms share the space.", "Our own script averages the atoms' charges, and gives any maximum of the density on a bond between two like atoms of a non-metal or metalloid to those atoms.", "The values leave out spin–orbit coupling.", "The remaining notes are on the crystal's structure and ground state.", "The ground state's two gaps alone don't show whether spin–orbit coupling has inverted the bands.", "Without spin–orbit coupling, the gap in r²SCAN+rVV10 of a compound of Pb, Bi or Po can be far wider than the real one, as it is in PbTe and Bi₂Te₃.", "With spin–orbit coupling a gap in r²SCAN+rVV10 is usually too narrow, unless the bands are inverted, so it needn't be nearer the real one than the gap without."], "caution": "The crystal's structure or ground state is in some doubt; see the notes after the results.", "structure": {"cell": {"a": 8.456, "b": 4.102, "c": 11.733, "beta": 98.6}, "sites": [["Tl", "2e", 0.0997, 0.25, 0.3475], ["Tl", "2e", 0.1763, 0.25, 0.8557], ["Tl", "2e", 0.6724, 0.25, 0.8878], ["Bi", "2e", 0.6092, 0.25, 0.3824], ["S", "2e", 0.1634, 0.25, 0.6009], ["S", "2e", 0.5774, 0.25, 0.1442], ["S", "2e", 0.6265, 0.25, 0.6263]], "relaxed_in": "r²SCAN+rVV10", "starting_structure": "a calculated one from the Alexandria database"}, "values": {"mean_charges_e": {"Tl": 0.52, "Bi": 1.36, "S": -0.98}, "charges_of_unlike_sites_e": {"Tl1": 0.56, "Tl2": 0.49, "Tl3": 0.52}, "mean_basin_volumes_Å3": {"Tl": 33.0, "Bi": 21.6, "S": 26.8}}, "ground_state": {"method": "r²SCAN+rVV10", "program": "our DFT code", "energy_above_hull_meV_per_atom": 7, "magnetic_order": "none"}, "notes_on_the_results": {"notes": ["The remaining notes are on the crystal's structure and ground state.", "Learned potentials relaxed some other structures of this formula and put them higher, and DFT didn't calculate them, so one may still be lower."]}, "run_times": {"this_property": ["Our DFT code, r²SCAN+rVV10 single point with Bader charges (14 atoms, 100 k-points): 13 s on 16 vCPUs (Intel Xeon)."]}}